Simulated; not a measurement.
{"film": "W", "face": "W(110)", "precursor": "WF6", "co_reactants": ["HCHO"], "about": "A calculated cycle of thermal atomic layer deposition (ALD), in growth on one face of the film itself, so it says nothing of nucleation on another material. Its values are calculated, and use a measurement only where they say so. The precursor and the process may never have been tried, and volatility wasn't calculated. * marks an adsorbed species, (g) a gas and (s) a solid. Formulas show which atoms are joined, and no multiple bonds.", "caveat": "In rev-vdW-DF2's tests of this slab with Cl, CO and an adatom, a finer k-mesh than the energies' moved an energy of adsorption by up to 0.04 eV (2.1%), a wider cell (where the site was the same) by 0.010 eV (0.5%), and more held layers by 0.02 eV (0.8%), where the percentages are of those energies' mean size.", "series": ["Thermal ALD on W(110) with HCHO, in which the metal's precursor changes", "Thermal ALD on W(110) from WF6, in which the co-reactant changes", "Thermal ALD from WF6 and HCHO, in which the film or its face changes"], "conditions": "WF6 at 10 Pa for 2 s, then HCHO at 100 Pa for 10 s, each followed by 5 s in vacuum.", "method": {"slab": "The slab was cut from the crystal at rev-vdW-DF2's lattice (a = 3.172 Å), and is 6.7 Å thick, with its lowest 50% of atoms held.", "dft": "Plane-wave PAW DFT in our DFT code. Each adsorbed fragment and each step was calculated alone on a slab about 11 to 14 Å wide. Learned potentials proposed poses and paths, and rev-vdW-DF2 gave the structures and the adsorbates' harmonic vibrations. r²SCAN+rVV10, optB88-vdW and RPBE are single points on those. optB88-vdW is close kin to rev-vdW-DF2, so their agreement shows little. RPBE has no dispersion, and can leave a molecule unbound on those structures, which acts as a false barrier to its landing, so its kinetics means little for bulky precursors.", "network": "The steps were listed by rule: the loss of each ligand, the scissions of small fragments, chosen transfers of H and of ligands, and the ways to volatile products. A step outside that list may be faster. A metal complex or silane that any of our cycles doses is taken only in the pose in which it lands, even where a step makes it on the face. Some have a form that is lower by 0.2 to about 2 eV, so such a step can be far too slow. No step here joins C* to C2*, which can matter. ", "rates": "Harmonic transition-state theory, on the adsorbates' own modes less a saddle's lowest, with those under 50 cm⁻¹ raised to that, and ideal gases with their full entropy. There's no tunnelling, and equivalent paths count once. Diffusion and a molecule's landing in its adsorbed state are assumed to have no barrier. An atom joins or leaves a solid, with no barrier, as a bare adatom. On a flat face a lone one usually lies well above the solid, so the last ligand may leave more easily at a real step or island. A metal atom can also do so with one of the face's O, as at a kink, and in a further run with one halogen. Either can give etching, which may or may not be real. Where DFT's layers of a compound film's own elements, or of Al or Zn, gather into islands, atoms also pass straight between those and the solids, which can speed etching as well as growth, though a step's values are a lone adatom's. Other atoms first have to leave theirs.", "simulation": "Our own mean-field rate equations, with 15 sites a nm² and nothing fitted to measurements, ran from the clean face for up to 100 cycles. Residues can go on building up for thousands, so even a growth that isn't marked as still changing may later fall, or stop. By-products never return, one with a metal, Si or B but no C or H leaves no faster than its vapour pressure in that functional allows (where it isn't also a reactant, and the calculated solids and 100 Pa of O2 can make it up; RPBE's is often many powers of ten above the others', and can give false etching), and the face keeps its structure. In a cycle, residues stay on top and block the face, and a solid that their chemical potentials favour is only noted. The precursor was also run by itself, on the steps that all its cycles on this face share, and once more with its metal's carbides, nitrides, oxides and phosphides free to grow and one atomic layer of the film within reach. Any carbon of its own can also become graphite, with no barrier, in a third such run, and in no other. In those three its own O, and its N except on a nitride, are crowded as its other fragments are. No other solid has a surface of its own, so the model can miss the growth of an oxide that ends a real window. The cycles ended sooner only where they repeated exactly, or were very slow to integrate. Any others are marked as still changing if their deposit varied by over 5% plus 0.005 atoms a nm² in the last 30, unless they swing. A swing's mean can depend on the time steps. Bare foreign adatoms that are under 1e-20 a site name no solid, unless the face also holds islands of them, or bare carbon chains.", "crowding": "A fragment's binding weakens as in DFT's layers of it, or of one with the same two or more atoms other than H, and steeply beyond the densest, which a small cell can make too sharp for a large ligand. Any other, and NH3, is raised by the layer's spreading pressure times its van der Waals footprint, and if it's volatile by at most its binding. Any attraction in DFT's layers is left out, unless single atoms gather into islands. A gas with a calculated vapour pressure counts as volatile above 1e-4 Pa, a sharp switch that can itself start or stop the growth. Only this cycle's own layers lend their curves, so another cycle on this face may crowd the same fragment differently. A molecule that may lie on top of the layer takes almost no room, so one that evaporates slowly can pile up past a layer. A metal complex's saddle is raised as its reactants are, and any other by the mean of its two sides. There are no hydrogen bonds between unlike species, so NH3 and H2O are hindered too much. In 5678 of our rev-vdW-DF2 calculations of a fragment or a saddle in a layer of another, made after this rule was chosen, the mean rise was 0.52 eV, and 0.80 eV by this rule, whose mean error was 0.50 eV (77% of the rises' mean size). 40% of those layers were of O, CO, Cl or F, and 75% on pure metals. A full layer can jam, since a step's products need their whole size in it, which can give a false lack of growth. Growth can be very sensitive to those sizes: making one residue 7% smaller cut one cycle's a hundredfold, and giving fragments that differ only in H their own sizes, in place of one, moved some onsets by over 200 K, in several functionals alike. The model also assumes that H crowds only H, that bare metal atoms crowd only each other, that a co-reactant's own O, N, halogen, Si, B, Al or Zn species crowd only each other (but for O beside a halide or oxide precursor), and that all the rest crowd each other. In DFT's layers those groups do crowd each other. The assumption stands in for a real layer's defects and for reactions on top of it, so the groups' amounts can add up to more than a real face holds. One further run has a single group."}, "checks_against_measurements": ["This model missed our pass mark against published processes (70% of each outcome right, and temperatures within 50 K, better than guessing their median and 75% in order). So did an earlier version, whose cases guided its changes. It ran at its own doses, on flat faces, and is fitted to no case, but wasn't built blind to any. Growth counted, self-limited or not, at any temperature that the paper tried, unless one foreign solid stayed favoured. The figures are rev-vdW-DF2's. Its new cases are too few for a pass. Of 6 processes that grew the metal, it grew it in 3, but all of those are just old cases with one more dose. In 6 that grew an oxide or a nitride, it grew no metal, but nothing else either. For 7 precursors, its temperatures of decomposition were a mean 219 K from the published ones (42% of the absolute temperature; +162 K with its sign), or 120 K (23%; +40 K) if their carbon can become graphite, against 85 K for guessing their median. Many of the published ones are only upper bounds, and one is disputed. On the old cases, which are no test of the changes, it grew the metal in 19 of the 24 that did (RPBE in 4, and rev-vdW-DF2 in 2 if every adsorbate crowds every other), and wrongly in 3 of the 11 that didn't. It was off by 78 K (16%; +58 K) in 18 lowest reported temperatures of growth, against 47 K for guessing, and by 267 K (50%; +255 K) in 8 of decomposition, or 126 K (24%; +37 K) with graphite, against 86 K. Temperatures outside 50 to 650 °C count as those ends, and without graphite 9 of the 15 precursors didn't decompose below 650 °C. Most of the processes that grew the metal burn the ligands of Ru, Rh or Ir, and none confirms the model's growth from a chloride, or of a silicide or an aluminide.", "The model also missed our pass mark on published processes for Co, Cu, Ni, Pt, W and four nitrides, with no silicide or aluminide among them. They were listed beforehand, but the model was then changed after runs on closely related cycles, and a few weren't calculated. In rev-vdW-DF2 it grew the metal in 13 of 15 that did (7 if every adsorbate crowds every other, and 4 in RPBE), though two of those were only a Cu precursor's own decomposition. The count stayed at 13 until more of nitrogen's steps were added, which made it 14, but that came after these results had been seen, so the gain is no test. It grew the metal in just 2 of 12 more that had been set aside as poorer tests. It grew a conducting nitride in 2 of 10 that did, and only from 450 °C. Of 28 that gave an oxide, another nitride or nothing, it wrongly grew the conductor in 11 (4 with that crowding), and nothing in 14. With O₂ or O₃ as the only co-reactant, all 12 processes of Co, Cu, Ni and W really gave oxides, but it gave the metal in 7. It was off by a mean 122 K (23% of the absolute temperature; +89 K with its sign) in 11 lowest reported temperatures of growth, most of all on the nitrides, against 79 K for guessing their median. In 11 temperatures of decomposition, many only bounds and none on Cu or Ni, it was off by 264 K (51%; +264 K), or 135 K (26%; +84 K) with graphite, against 66 K. Those figures count as 650 °C the 2 that didn't grow below that, and the 7 that didn't decompose (1 with graphite).", "Against the tabulated enthalpies of 26 whole reactions of 12 precursors (halides, carbonyls and RuO₄), for each molecule of precursor, the mean absolute error was 1.57 eV (47% of the mean size) in rev-vdW-DF2, 1.59 (47%) in r²SCAN+rVV10, 1.94 (57%) in optB88-vdW and 1.76 (52%) in RPBE. Every one was too far uphill in every method, so the methods' spread doesn't show this error. VASP repeated three of them in all but RPBE, and was a further 0.05 to 0.36 eV uphill (2% to 13% of the error). In rev-vdW-DF2, 93 differences between them of over 0.3 eV (5.1 on average) were 15% off, and 95% had the right sign. So rev-vdW-DF2 missed our pass mark (0.5 eV and 15%). For 3 that burn two precursors' ligands, the mean absolute error was 5.53 eV (8.9% of the mean size) in rev-vdW-DF2, 4.46 (7.1%) in r²SCAN+rVV10, 5.67 (9.1%) in optB88-vdW and 4.88 (7.8%) in RPBE. So rev-vdW-DF2 missed our pass mark (the same).", "Against 15 barriers of small molecules on Ru, Rh, Ir and NiAl, derived from measurements (three are those of functionals that match molecular beams, one of them RPBE), the mean absolute error was 0.41 eV (46% of the mean size) in rev-vdW-DF2, 0.50 (55%) in r²SCAN+rVV10, 0.35 (39%) in optB88-vdW and 0.16 (18%) in RPBE. On average rev-vdW-DF2 put the 7 from the gas 0.56 eV (77%) too low, the 5 splittings on the surface 0.29 eV (31%) too low and the 3 recombinations 0.28 eV (22%) too high. In rev-vdW-DF2, 29 differences between them of over 0.2 eV (0.87 on average) were 58% off, and 86% had the right sign. So rev-vdW-DF2 missed our pass mark (0.2 eV and 25%, with differences under 50% off and 85% right in sign). RPBE met it. Trends between faces are barely tested. No measured case had a halogen, a precursor or a large ligand, or was on Mo or a silicide.", "Against 9 binding energies of H, O and small molecules on Ru, Rh and Ir, derived from measurements, the mean absolute error was 0.33 eV (29% of the mean size) in rev-vdW-DF2, 0.49 (43%) in r²SCAN+rVV10, 0.33 (29%) in optB88-vdW and 0.29 (25%) in RPBE. In rev-vdW-DF2, all of them were too strong. RPBE's error is mostly that of NH₃ and two alkanes, which it binds too weakly or not at all. In rev-vdW-DF2, 7 differences between them of over 0.2 eV (0.61 on average) were 25% off, and 100% had the right sign. So rev-vdW-DF2 missed our pass mark (0.2 eV and 25%, with differences under 50% off and 85% right in sign). Trends between faces are barely tested. No measured case had a halogen, a precursor or a large ligand, or was on Mo or a compound."], "this_network": {"fragments": 51, "steps": {"with a saddle": 77, "with an estimated top": 4, "dropped, since a fragment of theirs falls apart by itself": 1}, "layers": 11}, "how_steps_are_given": "Each functional's list is the reaction energy and the barrier (electronic, in eV), and log10 of the rate constant per second at 200, 300 and 400 °C. All are for the bare face, and count from reactants that lie apart, so crowding changes them. A rate is the constant times each reactant's coverage, and a landing's is for one site at its dose's pressure. The bonds and the prefactor are rev-vdW-DF2's, and the prefactor goes with the electronic barrier at 300 °C. The lists of fastest steps rank only scissions, chosen transfers and desorption, and not additions or most other reverse steps, which may be faster.", "cycle": {"simulation": "rev-vdW-DF2's at 400 °C", "outcome": "no growth of W, with solid W17O47 favoured", "route": "A closed route for one unit of film, which doesn't run at any useful rate. It's pieced together from the commonest steps in any of that simulation's cycles, with a preference for taking up a co-reactant and for ordinary by-products.", "net": {"reaction": "WF6(g) + 3 HCHO(g) → W(s) + 3 CO(g) + 6 HF(g)", "electronic energy, and free energy at 200, 300 and 400 °C with each gas at 1 bar, in eV": {"rev-vdW-DF2": [4.0, 0.49, -0.2, -0.9], "r²SCAN+rVV10": [4.31, 0.8, 0.11, -0.59], "optB88-vdW": [4.34, 0.83, 0.14, -0.56], "RPBE": [3.53, 0.02, -0.68, -1.38]}, "agreement": "The functionals disagree on the sign at 300 °C, where they differ by up to 0.82 eV, or 290% of its mean size.", "by_other_methods": {"about": "Enthalpy at 298 K, partly from measurement. The gases and the solid's free atoms are in each method, in Gaussians, with rev-vdW-DF2's vibrations. The atoms condense by their elements' measured enthalpies of sublimation (CRC Handbook, 2000), and a compound forms from its elements in rev-vdW-DF2. It has no spin–orbit coupling, whose lowering of a heavy atom would put deposition further downhill. No rate or simulation uses it. Against the tabulated enthalpies of 12 reductions of gaseous halides and oxides by H₂, the mean absolute error was 0.46 eV (20% of the mean size) in ωB97M-V, 0.55 (23%) in ωB97M(2) and 0.35 (15%) in CCSD(T). So ωB97M-V missed our pass mark (0.5 eV and 15%). On the 26 reactions by which the slabs' methods were checked, the mean absolute error was 0.72 eV (21% of the mean size) in ωB97M-V, 0.85 (25%) in ωB97M(2) and 0.32 (9.4%) in CCSD(T). On the 3 that burn ligands, the mean absolute error was 1.68 eV (2.7% of the mean size) in ωB97M-V, 1.68 (2.7%) in ωB97M(2) and 0.32 (2.1%) in CCSD(T) (on the 1 that gave a value). No scored case had Rh or Ir.", "enthalpy_at_25_°C_eV": {"CCSD(T)": 1.7, "ωB97M-V": 1.86, "ωB97M(2)": 2.2}}}, "doses": [{"dose": "WF6", "sum": "WF6(g) → W(s) + 6 F*", "steps": [{"step": "WF6(g) → WF6*", "rev-vdW-DF2": [-1.14, 0.0, 3.7, 3.6, 3.6], "r²SCAN+rVV10": [-1.62, 0.0, 3.7, 3.6, 3.6], "optB88-vdW": [-1.32, 0.0, 3.7, 3.6, 3.6], "RPBE": [-0.17, 0.0, 2.7, 2.5, 2.5]}, {"step": "WF6* → WF5* + F*", "rev-vdW-DF2": [-1.99, 0.0, 13.0, 13.1, 13.1], "r²SCAN+rVV10": [-2.14, 0.0, 13.0, 13.1, 13.1], "optB88-vdW": [-1.86, 0.0, 13.0, 13.1, 13.1], "RPBE": [-1.49, 0.0, 12.4, 12.1, 12.0], "bonds_at_the_saddle": "W–F 2.18 Å", "log10_prefactor": 13.1}, {"step": "WF5* → WF4* + F*", "rev-vdW-DF2": [-0.54, 0.29, 9.2, 9.8, 10.1], "r²SCAN+rVV10": [-0.55, 0.28, 9.3, 9.9, 10.2], "optB88-vdW": [-0.55, 0.28, 9.3, 9.9, 10.2], "RPBE": [-0.55, 0.35, 8.5, 9.2, 9.6], "bonds_at_the_saddle": "W–F 2.09 Å", "log10_prefactor": 12.3}, {"step": "WF4* → WF3* + F*", "rev-vdW-DF2": [-0.26, 0.67, 5.8, 7.1, 7.9], "r²SCAN+rVV10": [-0.26, 0.74, 5.1, 6.5, 7.4], "optB88-vdW": [-0.24, 0.67, 5.8, 7.1, 7.9], "RPBE": [-0.27, 0.73, 5.3, 6.6, 7.5], "bonds_at_the_saddle": "W–F 2.48 Å", "log10_prefactor": 13.0}, {"step": "WF3* → WF2* + F*", "rev-vdW-DF2": [-0.03, 0.67, 6.2, 7.4, 8.3], "r²SCAN+rVV10": [-0.02, 0.72, 5.6, 6.9, 7.9], "optB88-vdW": [-0.03, 0.66, 6.3, 7.5, 8.4], "RPBE": [0.12, 0.59, 7.0, 8.1, 8.8], "bonds_at_the_saddle": "W–F 2.92 Å", "log10_prefactor": 13.3}, {"step": "WF2* → WF* + F*", "rev-vdW-DF2": [0.23, 0.71, 5.9, 7.2, 8.1], "r²SCAN+rVV10": [0.23, 0.79, 5.0, 6.5, 7.5], "optB88-vdW": [0.23, 0.71, 5.9, 7.2, 8.2], "RPBE": [0.08, 0.51, 8.1, 9.0, 9.7], "bonds_at_the_saddle": "W–F 2.59 Å", "log10_prefactor": 13.5}, {"step": "WF* → W* + F*", "rev-vdW-DF2": [0.62, 0.96, 2.4, 4.1, 5.4], "r²SCAN+rVV10": [0.65, 1.06, 1.3, 3.2, 4.6], "optB88-vdW": [0.61, 0.93, 2.6, 4.4, 5.6], "RPBE": [0.86, 1.13, 0.5, 2.6, 4.1], "bonds_at_the_saddle": "W–F 3.23 Å", "log10_prefactor": 12.5}, {"step": "W* → W(s)", "reaction_energy_eV": {"rev-vdW-DF2": -1.3, "r²SCAN+rVV10": -1.36, "optB88-vdW": -1.22, "RPBE": -1.2}}]}, {"dose": "HCHO", "sum": "3 HCHO(g) + 6 F* → 3 CO(g) + 6 HF(g)", "steps": [{"step": "HCHO(g) → HCHO*", "times": "3", "rev-vdW-DF2": [-2.47, 0.0, 5.2, 5.1, 5.1], "r²SCAN+rVV10": [-2.85, 0.0, 5.2, 5.1, 5.1], "optB88-vdW": [-2.38, 0.0, 5.2, 5.1, 5.1], "RPBE": [-1.67, 0.0, 5.2, 5.1, 5.1]}, {"step": "HCHO* → HCO* + H*", "times": "3", "rev-vdW-DF2": [-0.59, 0.33, 10.6, 11.0, 11.4], "r²SCAN+rVV10": [-0.68, 0.34, 10.5, 11.0, 11.4], "optB88-vdW": [-0.57, 0.37, 10.2, 10.7, 11.1], "RPBE": [-0.58, 0.35, 10.4, 10.9, 11.3], "bonds_at_the_saddle": "C–H 1.61 Å", "log10_prefactor": 14.0}, {"step": "HCO* → CO* + H*", "times": "3", "rev-vdW-DF2": [-0.02, 0.92, 5.1, 6.6, 7.7], "r²SCAN+rVV10": [-0.12, 0.94, 4.9, 6.5, 7.6], "optB88-vdW": [0.01, 0.96, 4.6, 6.2, 7.4], "RPBE": [-0.18, 0.79, 6.4, 7.7, 8.7], "bonds_at_the_saddle": "C–H 1.45 Å", "log10_prefactor": 14.7}, {"step": "CO* → CO(g)", "times": "3", "rev-vdW-DF2": [2.05, 2.05, -5.1, -1.4, 1.2], "r²SCAN+rVV10": [2.33, 2.33, -8.1, -3.9, -1.0], "optB88-vdW": [1.95, 1.95, -4.0, -0.5, 1.9], "RPBE": [1.52, 1.52, 0.5, 3.2, 5.1], "log10_prefactor": 16.6}, {"step": "F* + H* → HF*", "times": "6", "rev-vdW-DF2": [1.61, 1.69, -4.2, -1.1, 1.1], "r²SCAN+rVV10": [1.81, 1.89, -6.3, -2.8, -0.4], "optB88-vdW": [1.64, 1.74, -4.6, -1.5, 0.8], "RPBE": [1.44, 1.58, -3.0, -0.1, 2.0], "bonds_at_the_saddle": "F–H 1.15 Å", "log10_prefactor": 13.8}, {"step": "HF* → HF(g)", "times": "6", "rev-vdW-DF2": [0.31, 0.31, 11.0, 11.5, 11.8], "r²SCAN+rVV10": [0.41, 0.41, 9.9, 10.6, 11.1], "optB88-vdW": [0.31, 0.31, 11.0, 11.5, 11.8], "RPBE": [0.04, 0.04, 13.0, 13.1, 13.1], "log10_prefactor": 14.2}]}]}, "competing_reactions": {"fastest_steps_of_each_reactant_and_ligand": {"WF6*": [{"step": "WF6* → WF5* + F*", "values": "as above"}, {"step": "WF6* + H* → WF5* + HF*", "note": "Its top isn't a converged saddle, but is held where a learned potential's was. In DFT further bonds parted beyond its top.", "rev-vdW-DF2": [-0.37, 4.4, 5.8, 6.9], "r²SCAN+rVV10": [-0.33, 0.83, 3.8, 5.4, 6.5], "optB88-vdW": [-0.22, 4.4, 5.9, 6.9], "RPBE": [-0.05, 0.65, 5.7, 6.9, 7.8], "log10_prefactor": 12.6}, {"step": "WF6* → WF6(g)", "rev-vdW-DF2": [1.14, 1.14, 3.7, 5.6, 7.0], "r²SCAN+rVV10": [1.62, 1.62, -1.5, 1.4, 3.4], "optB88-vdW": [1.32, 1.32, 1.8, 4.1, 5.7], "RPBE": [0.17, 0.17, 13.0, 13.1, 13.1], "log10_prefactor": 15.7}], "HCHO*": [{"step": "HCHO* → HCO* + H*", "values": "as above"}, {"step": "HCHO* → CH2* + O*", "rev-vdW-DF2": [-1.69, 0.31, 10.3, 10.8, 11.2], "r²SCAN+rVV10": [-1.81, 0.35, 9.9, 10.5, 10.9], "optB88-vdW": [-1.68, 0.29, 10.4, 10.9, 11.3], "RPBE": [-1.63, 0.32, 10.2, 10.7, 11.1], "bonds_at_the_saddle": "C–O 1.86 Å", "log10_prefactor": 13.5}, {"step": "HCHO* → HCHO(g)", "rev-vdW-DF2": [2.47, 2.47, -8.6, -4.1, -1.0], "r²SCAN+rVV10": [2.85, 2.85, -12.6, -7.4, -3.8], "optB88-vdW": [2.38, 2.38, -7.6, -3.3, -0.3], "RPBE": [1.67, 1.67, 0.0, 3.0, 5.1], "log10_prefactor": 17.6}]}, "the_precursor_alone": {"about": "One dose and purge of the precursor on the clean face at 400 °C, in rev-vdW-DF2's simulation.", "gases_given_off_less_taken_up_per_nm2": {"WF6(g)": -2.4, "WF5(g)": 0.21}, "left_on_each_nm2": {"F*": 13}, "doubt": "For its gases to leave at 400 °C, the model's crowding has to weaken their binding: WF5's by at least 1.1 eV. On a real face they may stay, or react in another way.", "one_of_its_routes": "WF6(g) → W(s) + 6 F*", "steps": [{"step": "WF6(g) → WF6*", "values": "as above"}, {"step": "WF6* → WF5* + F*", "values": "as above"}, {"step": "WF5* → WF4* + F*", "values": "as above"}, {"step": "WF4* → WF3* + F*", "values": "as above"}, {"step": "WF3* → WF2* + F*", "values": "as above"}, {"step": "WF2* → WF* + F*", "values": "as above"}, {"step": "WF* → W* + F*", "values": "as above"}, {"step": "W* → W(s)", "values": "as above"}]}, "by_thermodynamics": {"about": "Each reactant's most favourable overall reaction by itself or with the film, whatever its rate, among the calculated solids and this network's gases, by rev-vdW-DF2's free energy at 300 °C.", "WF6": "none", "HCHO": {"reaction": "1.362 W(s) + HCHO(g) → 0.02128 W17O47(s) + WC(s) + H2(g)", "electronic energy, and free energy at 200, 300 and 400 °C with each gas at 1 bar, in eV": {"rev-vdW-DF2": [-2.45, -2.29, -2.23, -2.17], "r²SCAN+rVV10": [-2.53, -2.37, -2.31, -2.25], "optB88-vdW": [-2.52, -2.36, -2.3, -2.24], "RPBE": [-1.68, -1.52, -1.45, -1.39]}, "agreement": "The functionals agree on the sign at 300 °C, where they differ by up to 0.86 eV, or 41% of its mean size."}}, "decomposition_in_the_gas": {"method": "Single points in Gaussian bases in our DFT code, on PBE0-D3(BJ) structures, for the single steps that a search with the learned potential OrbMol-v2 found likeliest. Saddles have transition-state theory's rates, and bonds that break without one a ceiling, from rejoining at every collision. The rates are for 10 Pa of the vapour in 100 Pa of N2, and are forward ones alone, so less is lost where the products rejoin. Surfaces, chains and routes of several steps aren't counted, and can be far faster. Against 5 measured rates of silanes' and aluminium alkyls' eliminations at high pressure, the rates were off by a mean factor of 18.1 in ωB97M-V, 19.8 in PBE0-D3(BJ) and 86.0 in r²SCAN-D4. As free-energy barriers, in ωB97M-V, 8 differences between them of over 0.2 eV (0.68 on average) were 29% off, and 100% had the right sign. So ωB97M-V missed our pass mark (tenfold, with differences under 50% off and 85% right in sign). No transition metal's rate was checked, nor the slowing at low pressure. These rates aren't in the simulation.", "WF6": {"fastest_at_400_°C": "WF6 → WF5 + F", "log10 of a ceiling on the calculated channels' forward rate per second at 200, 300 and 400 °C": {"ωB97M-V": [-33.5, -24.4, -18.0], "PBE0-D3(BJ)": [-33.9, -24.7, -18.2], "r²SCAN-D4": [-38.8, -28.7, -21.6], "ωB97M(2)": [-34.9, -25.5, -18.9], "CCSD(T)": [-35.2, -25.7, -19.1]}}, "HCHO": {"fastest_at_400_°C": "HCHO → CO + H2", "log10 of the calculated channels' forward rate per second at 200, 300 and 400 °C": {"ωB97M-V": [-27.2, -20.6, -16.0], "PBE0-D3(BJ)": [-26.6, -20.1, -15.5], "r²SCAN-D4": [-25.1, -18.9, -14.5], "ωB97M(2)": [-28.1, -21.3, -16.5], "CCSD(T)": [-27.1, -20.5, -15.9]}}}}, "simulated_growth": {"about": "Simulated every 25 °C. Growth is the metal's atoms a nm² in the last cycle, and counts from 0.15. It's unlimited, as in chemical vapour deposition, if it's over 30 or if a dose of the precursor by itself still deposits over a quarter as much after 200 to 1,900 s of it, on the shared steps, which lack any traps or routes that this cycle's add. That deposit may then still be changing, by tenfold or more. What one reactant deposits otherwise is named at about that share, and etching is a net loss of the metal. Such rates assume an endless supply of gas. Self-limited growth needn't be saturated, since the cycle may clear the residues that stop a reactant by itself. A window is where growth is self-limited, the metal's share of the deposit is within 9 at.% of the film's, the precursor doesn't go on depositing with its residues, and no foreign solid is named. One is named only if it's favoured at the end of every dose (in unlimited growth, of the precursor's), among the elements and the incomplete set of compounds, nearly all binary, that were calculated. The face also has to hold over one atom a nm² of each of its foreign elements, even if only in whole ligands, so a solid may be favoured within a window too. Of several, the one that gains most for each of its atoms is named, though another may be more stable. All four functionals put every checked deposition from a halide, a carbonyl or RuO4 too far uphill, by about half of its enthalpy's mean size, so a lack of growth, or etching, may be false even where they agree.", "doubt": "Near or below the simulated amounts of O*, DFT's layers rebuild the face or react, so their saturation is unsure, and a real face may go on reacting.", "rev-vdW-DF2": {"outcomes": {"50 to 100 °C": "no growth of W, with solid C favoured", "125 to 625 °C": "no growth of W, with solid W17O47 favoured", "650 °C": "no growth of W"}, "°C": [100, 150, 200, 250, 300, 350, 400], "W in a cycle": [0, 0, 0, 0, 0, 0, 0], "W from the precursor alone": [0, 0, 0, 0.028, 0.01, 0, 0], "at_400_°C_where_the_cycles_give_no_growth": {"left_on_each_nm2": {"O*": 14}}}, "r²SCAN+rVV10": {"outcomes": {"50 to 150 °C": "no growth of W, with solid C favoured", "175 to 650 °C": "no growth of W, with solid W17O47 favoured"}, "°C": [100, 150, 200, 250, 300, 350, 400], "W in a cycle": [0, 0, 0, 0, 0, 0, 0], "W from the precursor alone": [0, 0, 0, 0, 0.016, 0, 0], "at_400_°C_where_the_cycles_give_no_growth": {"left_on_each_nm2": {"O*": 14}}}, "optB88-vdW": {"outcomes": {"50 to 100 °C": "no growth of W, with solid C favoured", "125 to 650 °C": "no growth of W, with solid W17O47 favoured"}, "°C": [100, 150, 200, 250, 300, 350, 400], "W in a cycle": [0, 0, 0, 0, 0, 0, 0], "W from the precursor alone": [0, 0, 0, 0.028, 0, 0, 0], "at_400_°C_where_the_cycles_give_no_growth": {"left_on_each_nm2": {"O*": 14}}}, "RPBE": {"outcomes": {"50 to 450 °C": "no growth of W, with solid C favoured", "475 to 550 °C": "no growth of W, with solid WC favoured", "575 to 650 °C": "etching, with solid WC favoured"}, "°C": [100, 150, 200, 250, 300, 350, 400], "W in a cycle": [0, 0, 0, 0, 0, 0, 0], "W from the precursor alone": [0, 0, 0.0093, 0.0079, -0.041, -0.28, -1.3], "at_400_°C_where_the_cycles_give_no_growth": {"left_on_each_nm2": {"O*": 7.2, "C2*": 3.4}}}, "rev-vdW-DF2, if every adsorbate crowds every other": {"50 to 150 °C": "no growth of W, with solid C favoured", "175 to 650 °C": "no growth of W, with solid W17O47 favoured"}, "rev-vdW-DF2, if a metal atom can join or leave the film with one halogen, as at a kink": {"50 to 100 °C": "no growth of W, with solid C favoured", "125 to 475 °C": "no growth of W, with solid W17O47 favoured", "500 °C": "etching, with solid WC favoured", "525 to 650 °C": "etching"}}, "one_simulated_cycle": {"about": "Cycle 68 of rev-vdW-DF2's simulation at 400 °C, on each nm². Only the largest amounts are given.", "doses": [{"dose": "WF6", "gases_given_off_less_taken_up": {}, "left_after_its_purge": {"O*": 14}}, {"dose": "HCHO", "gases_given_off_less_taken_up": {"HCHO(g)": -940, "H2(g)": 940, "CO(g)": 940}, "left_after_its_purge": {"O*": 14}}]}, "simulated_window_up_to_400_°C": {"rev-vdW-DF2": "none", "r²SCAN+rVV10": "none", "optB88-vdW": "none", "RPBE": "none", "agreement": "No functional has one.", "rev-vdW-DF2, if every adsorbate crowds every other": "none", "rev-vdW-DF2, if a metal atom can join or leave the film with one halogen, as at a kink": "none"}}